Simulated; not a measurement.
{"formula": "Ge3N4", "space_group": "P6_3/m", "property": "point defect", "of": {"defect": "S on N's site", "site": ["N", "6h", 0.3306, 0.3028, 0.25]}, "method": {"name": "r²SCAN supercell at one k-point, searched from several starting structures in PBEsol, relaxed in VASP, given its energies by single points in our DFT code, corrected for its size, and set against HSE06's band edges", "program": "VASP 6.6.1 for the supercells' structures, with our DFT code for their energies, our DFT code for the band edges and the permittivity, and pydefect 0.10.1 for the correction", "known_error": "Twenty donors' levels were 0.15 eV from measured ones on average, but the seven deeper than 0.1 eV were 0.4 off and the worst 1.4; formation energies were 0.5 eV off for Schottky and Frenkel pairs, nearly all in halides, and a like calculation of neutral oxygen vacancies was 0.8 eV off. All those tests but the oxygen vacancies' had VASP's energies for the supercells, and not our DFT code's. The cells weren't relaxed again in our DFT code, which would usually change the energies only slightly. A capture's relaxation and emission peak are more sensitive to that."}, "notes": ["The remaining notes are on the crystal's structure and ground state.", "The gap in r²SCAN is typically 20 to 30% too narrow, by our tests."], "caution": "Some of these results are doubtful; see the notes after them.", "values": {"host_band_gap_eV": 3.7, "stable_charges": [1, 0], "further_charges_may_be_stable": true, "transition_levels": [{"charges": "+1/0", "above_valence_band_eV": 3.53, "below_conduction_band_eV": 0.17, "kind": "electron localised at the defect"}], "formation_energy_with_fermi_level_at_valence_band_top_eV": {"+1": 0.08, "0": 3.61, "-1": 7.8}, "formation_energy_with_fermi_level_in_mid_gap_eV": 1.93, "growth_for_these_energies": {"chemical_potentials_from_elements_at_0_K_eV": {"S": -0.6, "N": -0.29}, "in_equilibrium_with": ["elemental Ge", "solid GeS₂ from the Materials Project"]}, "unpaired_electrons": {"+1": 0, "0": 1}, "capture_of_a_carrier": {"charge_before": 0, "captures": "hole", "zero_phonon_line_eV": 3.53, "relaxation_energy_eV": 1.71, "mean_phonon_energy_meV": 41, "huang_rhys_factor": 42.1, "classical_barrier_to_nonradiative_capture_eV": 0.48, "emission_peak_if_radiative_eV": 1.82, "emission_width_at_300_K_eV": 0.77}}, "structure": {"cell": {"a": 8.044, "c": 3.08}, "sites": [["Ge", "6h", 0.1714, 0.4063, 0.25], ["N", "2c", "1/3", "2/3", 0.25], ["N", "6h", 0.3306, 0.3028, 0.25]], "relaxed_in": "r²SCAN", "starting_structure": "a calculated one from the Materials Project"}, "ground_state": {"method": "r²SCAN", "program": "our DFT code", "energy_above_hull_meV_per_atom": 0, "magnetic_order": "none"}, "notes_on_the_results": {"notes": ["Charges from +1 to −1 were calculated, in a supercell of 84 atoms whose images lie 10.1 Å apart. There, at one mean-value k-point, away from Γ, VASP relaxed ten defect structures with PBEsol, and then, with r²SCAN, the best at each charge that the defect held. A relaxation stops, often at its first step in the second functional, once it is predicted to gain under 4 meV more in the first or 8 meV in the second, and that gain is counted. One that runs out of steps may have up to 50 meV left. The size correction (after Kumagai and Oba) uses a static permittivity of 9.2 to 9.4 by axis. Of two sites it is on the one that is lowest at a charge of +1, by 0.26 eV in PBEsol. Its other charges were started only there, and on another site its levels may differ.", "Aligned by the mean electrostatic potential, HSE06's valence-band top lies 0.63 eV below r²SCAN's, and its conduction-band bottom 0.33 eV above r²SCAN's, whose gap is 2.74 eV with the supercell's settings. Unless it is said below, a deep level stays put while those edges move, so its depth changes by that edge's shift.", "The formation energies and levels are from single points in our DFT code with r²SCAN, at the same k-point, on the structures that VASP relaxed: the perfect cell's and the defect's at charges of +1 and −1, and also as the trapped electron distorts it. The elements' energies are our DFT code's too, as the chemical potentials are. The structures, the spins, the orbitals that decide which states count and the relaxation that follows a capture are VASP's. So are r²SCAN's own gap and band edges above, and the energy by which the perfect crystal traps a carrier, which therefore compares only roughly with the energies here.", "At the level (+1/0) the electron is localised on and around one Ge (one with 3 N and 1 S neighbours). Its energy is taken from the orbital that it fills, in the distorted cell with that orbital empty, since r²SCAN would spread it out, and moves with the conduction-band bottom from r²SCAN to HSE06. It isn't known whether the defect can turn negative, since no starting structure put a second electron into the first one's distortion.", "At a charge of +1, it has 3 Ge at 2.18 to 2.43 Å, where N had 3 Ge at 1.84 Å, and lies 0.6 Å off the site, and one Ge atom has moved 0.8 Å away from the defect's site. At a charge of 0 the defect has the localised electron. 38% of its orbital is on one Ge, with 23% on one S and 20% in all on two N nearby. The Ge's 3 bonds to N, of 1.81 to 1.84 Å, lengthen by 0.06 Å, and its bond to S, of 2.18 Å, lengthens by 0.32 Å. The Ge moves 0.30 Å relative to those neighbours. A bond breaks between one Ge and one N, which part from 2.16 to 2.82 Å.", "At a charge of −1 it or the atoms near it can rearrange, but the best such structure that was found misses being stable by 0.49 eV where it comes nearest: it has 3 Ge at 2.15 to 2.56 Å, where N had 3 Ge at 1.84 Å, and lies 0.3 Å off the site, and one Ge atom has moved 0.9 Å away from the defect's site.", "By these energies the crystal can't form from N₂ at 1000 K and 1 bar (−1.03 eV for N), so the growth that needs the least of that gas is taken, whether or not it is the best.", "At a charge of 0 the defect can capture a hole from the valence-band top, which frees 3.53 eV. The atoms then move, by 6.5 amu^½ Å in mass-weighted distance, and give 1.71 eV to phonons, so the emission peaks at 1.82 eV. Of that relaxation, 0.24 eV is the correction for the cell's size, mostly for the ions' polarisation beyond it. The motion and its forces are only those within the cell. By the forces that set off that motion, the phonons' mean energy is 41 meV, and so the Huang–Rhys factor is 42. That makes the band 0.62 eV wide at half its height in the cold, and 0.77 eV at 300 K. The two states' parabolas cross 0.48 eV up, which is the classical barrier to capture without light. Any error in HSE06's gap passes into these energies. Stiff modes rule the phonons' mean energy, so the Huang–Rhys factor is a lower bound. The hole is taken from its band's edge, though by this method it first traps itself in this crystal, by 0.29 eV, which would lower the zero-phonon line by as much. In our tests in GaN, this method's emission peaks were 0.15 to 0.9 eV too low.", "Only the nearest neighbours are listed, so longer bonds may be left out. HSE06 often makes so wide a gap too narrow, by a few tenths of an eV or, in the widest, by over 2 eV, so levels may lie further from one edge or both than is given, and one just inside the true gap may be missed. The edges' error also passes into the formation energies of charged states, and of those with a shallow or localised carrier."]}, "run_times": {"this_property": ["Our DFT code, r²SCAN single point, 5 runs: from 7 s (14 atoms, 72 k-points) to 71 s (84 atoms, 1 k-point) on 4 vCPUs, summing to 4.5 min.", "Our DFT code, HSE06 single point (14 atoms, 72 k-points): 19 s on 16 vCPUs (AMD EPYC).", "Our DFT code, r²SCAN single point with band energies, 2 runs (14 atoms, 160 k-points): 11 s (bands at 4 k-points) and 23 s (bands at 16 k-points) on 4 vCPUs.", "Our DFT code, r²SCAN DFPT Γ-point phonons, permittivity and Born charges with their ground state (14 atoms, 144 k-points, further k-points of its own for the field's response): 40 s on 16 vCPUs (AMD EPYC).", "pydefect, finite-size charge corrections, 13 runs: 2 to 4 s each on 4 vCPUs, summing to 31 s.", "Its runs, timed or not, include those on the perfect crystal, and any on an element, but not those behind its hull of competing phases."]}}